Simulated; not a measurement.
{"formula": "TlSrAlF6", "space_group": "Imma", "property": "band gap", "method": {"name": "HSE06, without phonons or spin–orbit coupling, but for the values that name the coupling", "program": "dft", "known_error": "In our tests on ten halides of Tl or Pb, HSE06 without spin–orbit coupling missed the measured gap by 0.3 eV on average, either way."}, "notes": ["The change that spin–orbit coupling makes to the gap is from HSE06 made self-consistent with it.", "In our tests on five halides of Tl or Pb, HSE06's gap with the coupling was 0.4 to 1.0 eV narrower than the measured one.", "Coordinates of k are in the reciprocal axes of the conventional cell."], "values": {"band_gap_eV": 6.46, "gap_type": "indirect", "valence_top_at": "Γ", "conduction_bottom_at": "zone-boundary point k = (0.5, 0, 0.5)", "least_direct_gap_eV": 6.61, "least_direct_gap_at": "zone-boundary point k = (0.5, 0, 0.5)", "band_gap_with_spin_orbit_eV": 6.21, "least_direct_gap_with_spin_orbit_eV": 6.36}, "structure": {"cell": {"a": 7.208, "b": 8.038, "c": 9.798}, "sites": [["Tl", "4e", 0, 0.25, 0.594], ["Sr", "4a", 0, 0, 0], ["Al", "4c", 0.25, 0.25, 0.25], ["F", "4e", 0, 0.25, 0.2002], ["F", "4e", 0, 0.25, 0.8734], ["F", "16j", 0.2158, 0.0932, 0.3764]], "relaxed_in": "r²SCAN", "starting_structure": "a calculated one from the Alexandria database"}, "ground_state": {"method": "r²SCAN", "program": "dft", "energy_above_hull_meV_per_atom": 30, "band_gap_eV": 5.67, "band_gap_with_spin_orbit_eV": 5.4, "magnetic_order": "none"}, "run_times": {"this_property": ["HSE06 single point with band energies, 2 runs (18 atoms): 16 s (16 k-points, bands at 2 k-points) and 39 s (3×3×3 k-mesh, bands at 7 k-points) on 16 vCPUs (Intel Xeon).", "HSE06+SOC single point with band energies (18 atoms, 16 k-points, bands at 2 k-points): 1.9 min on 16 vCPUs (Intel Xeon).", "Together these used 45 vCPU-minutes."]}}